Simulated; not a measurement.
{"formula": "BiSnSbO6", "space_group": "P-31c", "property": "Mössbauer parameters", "of": {"nucleus": "121Sb"}, "method": {"name": "r²SCAN", "program": "dft", "known_error": "In our tests its isomer shifts missed 16 measured ones by 0.5 mm/s on average, and its quadrupole couplings missed 83 measured ones of various elements, three of them Sb's, by 10% in the median."}, "notes": ["The parameters are for atoms at rest. Velocities are for the γ ray of 37.13 keV. The coupling is eQVzz, for the ground level's tabulated quadrupole moment Q of −543 mb (Stone, IAEA, INDC(NDS)-0833, 2021).", "The isomer shift is against InSb, from the density at the nucleus by a straight line that is fitted to the measured shifts of 16 sites. In our tests that line put InSb itself at +0.47 mm/s, and not at zero. How well it ranks similar crystals hasn't been tested.", "Spin–orbit coupling is left out, which can move the gradients at and beside Bi, Sn and Sb. In our tests it moved some heavy elements' by next to nothing, and Bi's in Bi₂Se₃ by over half.", "The remaining notes are on the crystal's structure and ground state.", "With spin–orbit coupling a gap in r²SCAN is usually too narrow, so it needn't be nearer the real one than the gap without."], "values": {"sites": {"Sb": {"isomer_shift_mm_per_s": 7.87, "quadrupole_coupling_mm_per_s": -1.89, "Vzz_1e21_V_per_m2": 4.31, "asymmetry": 0, "Vzz_axis": "along c"}}}, "structure": {"cell": {"a": 5.359, "c": 9.925}, "sites": [["Bi", "2b", 0, 0, 0], ["Sn", "2c", "1/3", "2/3", 0.25], ["Sb", "2d", "2/3", "1/3", 0.25], ["O", "12i", 0.0104, 0.3699, 0.6395]], "relaxed_in": "r²SCAN", "starting_structure": "a calculated one from the Alexandria database"}, "ground_state": {"method": "r²SCAN", "program": "dft", "energy_above_hull_meV_per_atom": 29, "magnetic_order": "none"}, "notes_on_the_results": {"notes": ["By Löwdin's projections, Sb's valence shell holds 1.00 s and 1.77 p electrons, of which the p orbital along the axis of Vzz holds 0.59 electrons, and the two across it 0.59 each on average. These counts move charge from anions to cations, so they compare only between sites with like neighbours, and to about 0.03 electron. In our tests an imbalance of under 0.2 electron followed the gradient poorly. In a few test crystals an s electron was worth about −19 mm/s of shift, and a p electron +1.", "The remaining notes are on the crystal's structure and ground state.", "Without spin–orbit coupling, a wide gap in r²SCAN of an oxide of Bi is typically within about 10% of the measured edge of absorption."]}, "run_times": {"this_property": ["r²SCAN single point with electric field gradients (18 atoms, 196 k-points): 14 s on 4 vCPUs (AMD EPYC).", "r²SCAN single point (18 atoms, 196 k-points): 21 s on 4 vCPUs (AMD EPYC).", "Together these used 2.3 vCPU-minutes."]}}